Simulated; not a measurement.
{"formula": "Rb2TcI4Cl2", "space_group": "C2/m", "property": "relaxed structure and formation energy", "method": {"name": "r²SCAN+rVV10", "program": "dft"}, "notes": ["A learned potential took the relaxation's first steps, and DFT finished it. No distortion of lower symmetry was looked for, except any that an order of spins or orbitals brings, so the crystal may be unstable against one.", "The values with spin–orbit coupling rest on a further run, with no atom moved and the spins started along c. All the others leave it out.", "The hull is built from a list of measured and predicted phases of these elements, in the same method. Most of those were relaxed by a learned potential and then loosely by DFT, which in a few left the potential's cell as it was.", "In our tests the cohesive energies of 22 transition metals missed by 0.4 eV per atom on average, and a compound carries its elements' errors in proportion.", "The density takes Tc's mass number as 98.", "The formation energy is relative to bcc Rb, hcp Tc, solid I₂ and Cl₂ molecules.", "Our list of phases has no other structure of this formula, so none was compared.", "Technetium has no stable isotope, so this crystal is radioactive.", "Its gap is called direct or indirect in the zone of the magnetic cell, which is twice as large as the crystal's primitive cell and folds its bands.", "Without a U, the gap in r²SCAN+rVV10 of a compound with moments on an open d shell can be several times too narrow.", "r²SCAN+rVV10 can choose the wrong magnetic order, or give one to a crystal that really has none."], "structure": {"cell": {"a": 12.942, "b": 7.867, "c": 8.001, "beta": 128.56}, "sites": [["Rb", "4i", 0.2483, 0, 0.789], ["Tc", "2a", 0, 0, 0], ["I", "8j", 0.0281, 0.2456, 0.2699], ["Cl", "4i", 0.2308, 0, 0.19]], "relaxed_in": "r²SCAN+rVV10", "before_relaxation": {"source": "a calculated one from the Alexandria database", "space_group": "C2/m", "cell": {"a": 13.467, "b": 8.092, "c": 8.178, "beta": 126.72}, "sites": [["Rb", "4i", 0.2486, 0, 0.7838], ["Tc", "2a", 0, 0, 0], ["I", "8j", 0.0249, 0.2409, 0.262], ["Cl", "4i", 0.2175, 0, 0.173]]}}, "values": {"formation_energy_eV_per_atom": -1.193, "energy_above_hull_meV_per_atom": 12, "cohesive_energy_eV_per_atom": 3.05, "band_gap_eV": 1.23, "gap_is_direct": false, "least_direct_gap_eV": 1.29, "density_g_per_cm3": 4.42, "volume_Å3_per_atom": 35.38, "magnetic_order": "antiferromagnetic", "kind_of_order_is_decided_in_this_method": true, "net_moment_μB_per_formula_unit": 0.0, "formation_energy_with_spin_orbit_eV_per_atom": -1.184, "band_gap_with_spin_orbit_eV": 1.15, "dimensions_of_bonding": 3, "is_polar": false, "nearest_neighbours_Å": {"Tc–Cl": 2.36, "Tc–I": 2.75, "Rb–Cl": 3.35}, "neighbours": {"Rb": "3 Cl (1 at 3.35 and 2 at 3.94 Å) and 8 I at 3.78 to 3.83 Å [1 more Cl at 4.65 Å]", "Tc": "2 Cl at 2.36 Å (180° apart) and 4 I at 2.75 Å [TcCl₂I₄ octahedron]", "I": "1 Tc at 2.75 Å and 4 Rb at 3.78 to 3.83 Å", "Cl": "1 Tc at 2.36 Å and 3 Rb (1 at 3.35 and 2 at 3.94 Å)"}, "lowest_mixture_of_other_formulas": [{"formula": "Rb2TcI6", "space_group": "Fm-3m", "share_of_atoms": 0.667, "formation_energy_eV_per_atom": -0.931, "structure_is_from": "the Materials Project"}, {"formula": "Rb2TcCl6", "space_group": "Fm-3m", "share_of_atoms": 0.333, "formation_energy_eV_per_atom": -1.752, "structure_is_from": "the Materials Project"}], "energy_above_that_mixture_meV_per_atom": 12}, "notes_on_the_results": {"on_the_method": {"known_error": "On compounds with a large volume per atom in our tests, it missed measured formation enthalpies by 0.06 eV per atom and volumes by 1.7% on average. Its competing phases and elements may have used any of our builds. Put on one zero, their energies agreed within 0.13 meV per atom in nine of ten, but about one magnetic run in fifty ended in another state."}}, "run_times": {"relaxation_and_ground_state": ["The learned potential PET-MAD, first guess at the structure, which DFT may not use (9 atoms): 15 s on 4 vCPUs (Intel Xeon).", "r²SCAN+rVV10 single point, 2 runs (9 atoms): 15 s (3×3×3 k-mesh, spin-polarised) and 16 s (4×4×4 k-mesh, light settings) on 4 vCPUs (Intel Xeon).", "r²SCAN+rVV10 single point, 7 runs (spin-polarised): from 8 s (9 atoms, 4×4×4 k-mesh, light settings) to 19 s (9 atoms, 128 k-points) on 16 vCPUs (Intel Xeon), summing to 93 s.", "r²SCAN+rVV10 relaxation, 4 runs (spin-polarised): from 20 s (9 atoms, 5×5×5 k-mesh, 2 steps) to 38 s (18 atoms, 64 k-points, 3 steps) on 16 vCPUs (Intel Xeon), summing to 1.7 min.", "r²SCAN+rVV10 single point with band energies, 3 runs (18 atoms, spin-polarised): from 14 s (12 k-points, bands at 12 k-points) to 1.8 min (64 k-points, bands at 94 k-points) on 16 vCPUs (Intel Xeon), summing to 3.4 min.", "r²SCAN+rVV10+SOC single point with band energies (18 atoms, 12 k-points, bands at 12 k-points): 52 s on 16 vCPUs (Intel Xeon).", "Together these used 2.0 vCPU-hours."]}}